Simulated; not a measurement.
{"formula": "MgRuTeO6", "space_group": "P4_2nm", "property": "refractive index and optical absorption", "method": {"name": "r²SCAN by independent particles, moved to HSE06's gap, without excitons, local fields, phonons or spin–orbit coupling", "program": "dft", "known_error": "We have no test on magnets, and in our tests on 54 other crystals with direct gaps over 1.2 eV, it missed the refractive index measured below the gap by 3% on average."}, "notes": ["Spin–orbit coupling, which is left out, may change the gap and this spectrum.", "The onsets share the error of HSE06's gap. In our one test on a magnet of a 4d or 5d metal HSE06's gap was about 2 eV wider than the measured one, and in 44 magnetic insulators of 3d metals it missed by 0.7 eV on average.", "The remaining notes are on the crystal's structure and ground state.", "The magnetic orders were compared without spin–orbit coupling, which is strong on Ru, and can change which is lowest.", "r²SCAN can choose the wrong magnetic order, or give one to a crystal that really has none."], "caution": "Some of these results are doubtful; see the notes after them.", "values": {"refractive_index_at_long_wavelengths": 2.29, "electronic_permittivity": 5.26, "refractive_index_at_589_nm": 2.44, "refractive_index_at_589_nm_by_polarisation": {"across c": 2.33, "along c": 2.66}, "birefringence_at_long_wavelengths": 0.25, "birefringence_at_589_nm": 0.334, "abbe_number": null, "onset_of_direct_absorption_at_1_per_μm_eV": 2.54, "onset_above_band_gap_eV": 0.1, "onset_of_direct_absorption_at_10_per_μm_eV": 3.24, "direct_absorption_at_589_nm_per_μm": 0, "efficiency_of_an_ideal_solar_cell_0.5_μm_thick_by_direct_absorption_percent": 11.3}, "structure": {"cell": {"a": 4.596, "c": 9.228}, "sites": [["Mg", "2a", 0, 0, 0], ["Ru", "2a", 0, 0, 0.3329], ["Te", "2a", 0, 0, 0.6661], ["O", "4c", 0.189, 0.189, 0.4996], ["O", "4c", 0.1971, 0.1971, 0.8248], ["O", "4c", 0.202, 0.202, 0.1661]], "relaxed_in": "r²SCAN", "starting_structure": "a calculated one from the Alexandria database"}, "ground_state": {"method": "r²SCAN", "program": "dft", "energy_above_hull_meV_per_atom": 0, "magnetic_order": "antiferromagnetic"}, "notes_on_the_results": {"notes": ["Every transition is moved up by 1.46 eV, which makes the least direct gap 2.50 eV, as in HSE06. The band gap in HSE06 is 2.44 eV, and without phonons nothing is absorbed between the two.", "The transition across r²SCAN's least direct gap is forbidden or nearly so: its Kane energy 2|p|²/m is under 0.01 eV. No transition at that point up to 3.0 eV higher has a mean Kane energy of 1 eV.", "Some polarisation reaches 1 per μm at 2.51 eV, and at 2.63 eV all of them do, a spread of 0.12 eV. By axis, it is first reached at 2.63 eV across c and 2.51 eV along c.", "Up to 10 eV, the mean ε₂, smoothed, has 5 peaks, of which the lowest in energy and the most prominent are 0.75 at 2.7 eV, 2.7 at 3.3 eV, 6.0 at 4.6 eV and 4.7 at 6.8 eV.", "The mean index rises by 0.2636 from 656 to 486 nm, for an Abbe number of 5.5, which doesn't count, since the crystal absorbs at or near those wavelengths.", "Sunlight (AM1.5G) offers 7.0 mA/cm² above the band gap of 2.44 eV, of which a film 500 nm thick on a mirror, with no reflection at its front, absorbs 5.7 by direct transitions. With only the radiative loss of a perfect absorber with that gap, a film's efficiency would be 11.3%. That is as uncertain as the absorption near the edge.", "The shift exceeds the gap that it corrects, so the strength of the absorption near the edge is uncertain. Where that absorption is strong, the index is uncertain too, even at long wavelengths. In a magnet one shift for all transitions is crude, and those within an ion's own shell, which colour many such crystals, are missing. If p, d or f levels of Te form a band edge, spin–orbit coupling mixes them, which can brighten a weak or forbidden transition, though not one that parity forbids, and can shrink the spread between polarisations.", "The remaining notes are on the crystal's structure and ground state.", "Without a U, the gap in r²SCAN of a compound with moments on an open d shell can be several times too narrow."]}, "run_times": {"this_property": ["HSE06 single point with band energies (36 atoms, 32 k-points, bands at 8 k-points, spin-polarised): 4.0 min on 32 vCPUs (AMD EPYC).", "r²SCAN single point with independent-particle optics, 2 runs (36 atoms, 100 k-points, spin-polarised): 42 s (1 k-point for the optics, 64 empty bands) and 14 min (112 empty bands) on 16 vCPUs (AMD EPYC).", "Together these used 6.0 vCPU-hours."]}}